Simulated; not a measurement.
{"formula": "Ge5SeS4", "space_group": "C2/m", "property": "Seebeck coefficient against doping and temperature", "of": {"carriers": "holes"}, "method": {"name": "Boltzmann equation at a constant relaxation time, on r²SCAN's bands with spin–orbit coupling", "program": "The DFT code and BoltzTraP2 26.3.1", "known_error": "In our tests on six undoped semimetals at 300 K, it had the wrong sign in four, and missed the measured coefficients by 9 to 177 μV/K. In later tests with the DFT code on ScAs and WSi₂, whose bands overlap by over 1 eV, it had the right signs, and missed their small coefficients by up to 7 μV/K. In our tests on 18 doped crystals with gaps under 1 eV in r²SCAN, it missed 76 measured coefficients by 24 μV/K in the median, and nine in ten by under 100."}, "notes": ["BoltzTraP2 interpolated the bands from 622 k-points that symmetry leaves distinct, and misses further points near the edges by about 10 meV.", "The undoped values hang on the gap, and the coefficient above all on the assumption that electrons and holes have the same relaxation time.", "Each mass is that of one parabolic band with as many holes and the same conductivity or Seebeck coefficient. Those are of the holes alone, and count the undoped crystal's own among them.", "The values without an axis are for grains of all orientations side by side. In so low a symmetry the axes are the conductivity's principal ones, which are found anew at each doping and temperature.", "While one sign of carrier conducts, the coefficient depends on how the relaxation time changes with energy, and not on its length. The second set of values has scattering in proportion to the density of states, which in doped crystals missed measurements by more, nearly always falling short, and sometimes had the wrong sign.", "Doping only moves the Fermi level in the static crystal's bands, which is crude at 10²¹ per cm³. Phonon drag and polarons are left out, and whether the crystal can be so doped or so heated isn't calculated."], "caution": "Some of these results are doubtful; see the notes after them.", "values": {"net_doping_per_cm3": [1e+18, 1e+19, 1e+20, 1e+21], "seebeck_coefficient_microvolt_per_K": {"300 K": [86, 86, 37, null], "600 K": [52, 105, 78, null], "900 K": [43, 75, 120, null]}, "seebeck_coefficient_with_scattering_by_density_of_states_microvolt_per_K": {"300 K": [105, 31, -3, null], "600 K": [85, 62, 0, null], "900 K": [72, 64, 11, null]}, "seebeck_coefficient_by_axis_microvolt_per_K": {"best conducting": {"300 K": [83, 84, 38, null], "600 K": [50, 103, 79, null], "900 K": [44, 76, 121, null]}, "second": {"300 K": [86, 88, 37, null], "600 K": [52, 107, 77, null], "900 K": [43, 76, 120, null]}, "third": {"300 K": [89, 88, 37, null], "600 K": [53, 107, 78, null], "900 K": [41, 74, 120, null]}}, "conductivity_over_relaxation_time_1e18_per_ohm_m_s": {"300 K": [1.2, 4.4, 25, null], "600 K": [3.8, 5.1, 24, null], "900 K": [7.7, 8.4, 23, null]}, "conductivity_over_relaxation_time_by_axis_1e18_per_ohm_m_s": {"best conducting": {"300 K": [1.3, 4.6, 26, null], "600 K": [4.0, 5.3, 25, null], "900 K": [8.0, 8.7, 23, null]}, "second": {"300 K": [1.2, 4.4, 25, null], "600 K": [3.8, 5.2, 24, null], "900 K": [7.9, 8.6, 23, null]}, "third": {"300 K": [1.1, 4.1, 24, null], "600 K": [3.5, 4.8, 23, null], "900 K": [7.3, 8.0, 21, null]}}, "undoped_seebeck_coefficient_microvolt_per_K": {"300 K": 45, "600 K": 42, "900 K": 39}, "undoped_seebeck_coefficient_with_scattering_by_density_of_states_microvolt_per_K": {"300 K": 115, "600 K": 87, "900 K": 72}, "undoped_seebeck_coefficient_by_axis_microvolt_per_K": {"best conducting": {"300 K": 42, "600 K": 40, "900 K": 40}, "second": {"300 K": 45, "600 K": 42, "900 K": 39}, "third": {"300 K": 49, "600 K": 43, "900 K": 37}}, "undoped_conductivity_over_relaxation_time_1e18_per_ohm_m_s": {"300 K": 1.1, "600 K": 3.7, "900 K": 7.7}, "undoped_conductivity_over_relaxation_time_by_axis_1e18_per_ohm_m_s": {"best conducting": {"300 K": 1.2, "600 K": 3.9, "900 K": 7.9}, "second": {"300 K": 1.1, "600 K": 3.7, "900 K": 7.9}, "third": {"300 K": 0.98, "600 K": 3.5, "900 K": 7.3}}, "undoped_carriers_of_each_sign_per_cm3": {"300 K": 1.5e+18, "600 K": 6.9e+18, "900 K": 1.8e+19}, "fermi_level_below_the_valence_band_top_eV": {"300 K": [0.03, 0.12, 0.35, null], "600 K": [0.06, 0.11, 0.33, null], "900 K": [0.09, 0.12, 0.3, null]}, "conductivity_mass_in_electron_masses": {"300 K": [0.055, 0.065, 0.11, null], "600 K": [0.072, 0.076, 0.12, null], "900 K": [0.093, 0.096, 0.13, null]}, "seebeck_mass_in_electron_masses": {"300 K": [0.13, 0.14, 0.27, null], "600 K": [0.16, 0.17, 0.29, null], "900 K": [0.22, 0.23, 0.35, null]}, "highest_power_factor_over_relaxation_time_1e10_W_per_m_K2_s": {"300 K": 4.8, "600 K": 26, "900 K": 68}, "doping_at_that_power_factor_per_cm3": {"300 K": 3e+20, "600 K": 3e+20, "900 K": 4e+20}, "seebeck_coefficient_at_that_power_factor_microvolt_per_K": {"300 K": 32, "600 K": 71, "900 K": 108}, "with_a_coefficient_of_at_least_100_microvolt_per_K": {"highest_power_factor_over_relaxation_time_1e10_W_per_m_K2_s": {"300 K": 3.1, "600 K": 11}, "doping_at_that_power_factor_per_cm3": {"300 K": 7e+18, "600 K": 4e+19}, "seebeck_coefficient_at_that_power_factor_microvolt_per_K": {"300 K": 101, "600 K": 100}}, "gap_of_these_bands_eV": 0.02}, "structure": {"cell": {"a": 12.755, "b": 3.851, "c": 9.456, "beta": 119.45}, "sites": [["Ge", "2a", 0, 0, 0], ["Ge", "4i", 0.2046, 0, 0.8021], ["Ge", "4i", 0.4024, 0, 0.614], ["Se", "2c", 0, 0, 0.5], ["S", "4i", 0.1998, 0, 0.2923], ["S", "4i", 0.4049, 0, 0.105]], "relaxed_in": "r²SCAN", "starting_structure": "a calculated one from the Alexandria database"}, "ground_state": {"method": "r²SCAN", "program": "dft", "energy_above_hull_meV_per_atom": 156, "magnetic_order": "none"}, "notes_on_the_results": {"notes": ["The undoped crystal's own electrons and holes change the coefficient by 10 μV/K or more up to 10¹⁸ per cm³ at 300 K, up to 10¹⁹ at 600 K and up to 10¹⁹ at 900 K, and the second set's often at heavier doping and lower temperature too. Those values hang on the gap, and on giving electrons and holes the same relaxation time. r²SCAN usually makes a gap too narrow. HSE06 gives these bands a gap of 0.14 eV.", "The bands have a gap of 0.02 eV, against a gap or overlap of under 0.05 eV without spin–orbit coupling. A narrow gap or an overlap can change much with the method, and these results with it.", "Within 0.3 eV of their top, the valence bands have maxima at the zone-boundary point k = (0, 0, 0.5) (one valley), at the zone-boundary point k = (0.5, 0.5, −0.5) (2 valleys, 0.01 eV lower) and at the zone-boundary point k = (1, 0, −0.5) (one valley, 0.01 eV lower). Here k is in the reciprocal axes of the conventional cell. Valleys with a barrier of under 15 meV between them count as one.", "If the real crystal has a gap, even HSE06 may leave it too narrow or closed, since the structure was relaxed without one, which can move the bonds that set it.", "A null Seebeck coefficient at one doping is where the Fermi level would lie over 0.5 eV beyond the gap, which wasn't calculated.", "The highest power factor is sought among the dopings of 10¹⁷ to 10²¹ per cm³ that give the coefficient the carriers' own sign, and leave the Fermi level within 0.5 eV of the gap. At 300, 600 and 900 K it is still rising at one of those limits. At 300 and 600 K its coefficient is under 100 μV/K in size, so the carriers' own conduction of heat would leave a poor thermoelectric.", "The remaining notes are on the crystal's structure and ground state.", "The ground state's bands, in r²SCAN, touch or overlap only slightly, and that functional can close a real gap."]}, "run_times": {"this_property": ["r²SCAN+SOC single point with band energies, 4 runs (10 atoms, 108 k-points): from 15 s (bands at 40 k-points) to 54 s (bands at 264 k-points) on 16 vCPUs (AMD EPYC), summing to 2.4 min.", "BoltzTraP2, band interpolation and Boltzmann transport (10 atoms, 9 bands, 622 irreducible k-points): 34 s on 4 vCPUs (AMD EPYC).", "BoltzTraP2, band interpolation and search for valleys (10 atoms, 9 bands, 622 irreducible k-points): 24 s on 4 vCPUs (AMD EPYC).", "Together these used 42 vCPU-minutes."]}}